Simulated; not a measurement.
{"formula": "Ti3TaRu4", "space_group": "Pmmm", "property": "relaxed structure and formation energy", "method": {"name": "r²SCAN", "program": "dft", "known_error": "On alloys and other crystals with few anions or none in our tests, it missed measured formation enthalpies by 0.05 eV per atom and volumes by 1.5% on average. Its competing phases and elements may have used any of our builds. Put on one zero, their energies agreed within 0.13 meV per atom in nine of ten, but about one magnetic run in fifty ended in another state."}, "notes": ["A learned potential took the relaxation's first steps, and DFT finished it. No distortion of lower symmetry was looked for, except any that an order of spins or orbitals brings, so the crystal may be unstable against one.", "The values with spin–orbit coupling rest on a further run, with no atom moved. All the others leave it out.", "The hull is built from a list of measured and predicted phases of these elements, in the same method. Most of those were relaxed by a learned potential and then loosely by DFT, which in a few left the potential's cell as it was.", "In our tests the cohesive energies of 22 transition metals missed by 0.4 eV per atom on average, and a compound carries its elements' errors in proportion.", "The states at the Fermi level are averaged over about 0.1 eV.", "A label such as Ti1 counts that element's sites, in the structure's order.", "The formation energy is relative to ω-Ti (lower in r²SCAN than its usual form), bcc Ta and hcp Ru."], "structure": {"cell": {"a": 3.091, "b": 4.374, "c": 8.728}, "sites": [["Ti", "1a", 0, 0, 0], ["Ti", "2r", 0, 0.5, 0.2448], ["Ta", "1c", 0, 0, 0.5], ["Ru", "1f", 0.5, 0.5, 0], ["Ru", "1h", 0.5, 0.5, 0.5], ["Ru", "2s", 0.5, 0, 0.248]], "relaxed_in": "r²SCAN", "before_relaxation": {"source": "a calculated one from the Alexandria database", "space_group": "Pmmm", "cell": {"a": 3.104, "b": 4.399, "c": 8.781}, "sites": [["Ti", "1a", 0, 0, 0], ["Ti", "2r", 0, 0.5, 0.2449], ["Ta", "1c", 0, 0, 0.5], ["Ru", "1f", 0.5, 0.5, 0], ["Ru", "1h", 0.5, 0.5, 0.5], ["Ru", "2s", 0.5, 0, 0.2474]]}}, "values": {"formation_energy_eV_per_atom": -0.735, "energy_above_hull_meV_per_atom": 8, "cohesive_energy_eV_per_atom": 6.63, "band_gap_eV": 0.0, "states_at_fermi_level_per_eV_per_atom": 0.29, "unenhanced_sommerfeld_coefficient_mJ_per_K2_per_mol_of_atoms": 0.68, "density_g_per_cm3": 10.26, "volume_Å3_per_atom": 14.75, "magnetic_order": "none", "formation_energy_with_spin_orbit_eV_per_atom": -0.737, "band_gap_with_spin_orbit_eV": 0.0, "states_at_fermi_level_with_spin_orbit_per_eV_per_atom": 0.29, "dimensions_of_bonding": 3, "is_polar": false, "nearest_neighbours_Å": {"Ti–Ru": 2.64, "Ta–Ru": 2.68}, "neighbours": {"Ti1": "8 Ru (4 at 2.66 and 4 at 2.68 Å) and 6 Ti (4 at 3.06 and 2 at 3.09 Å)", "Ti2": "8 Ru (2 at 2.64, 4 at 2.68 and 2 at 2.71 Å), 4 Ti (2 at 3.06 and 2 at 3.09 Å) and 2 Ta at 3.12 Å", "Ta": "8 Ru (4 at 2.68 and 4 at 2.69 Å), 2 Ta at 3.09 Å and 4 Ti at 3.12 Å", "Ru1": "8 Ti (4 at 2.64 and 4 at 2.68 Å) and 6 Ru (4 at 3.08 and 2 at 3.09 Å)", "Ru2": "4 Ta at 2.68 Å, 4 Ti at 2.71 Å and 6 Ru (2 at 3.09 and 4 at 3.10 Å)", "Ru3": "6 Ti (2 at 2.66 and 4 at 2.68 Å), 2 Ta at 2.69 Å and 6 Ru (2 at 3.08, 2 at 3.09 and 2 at 3.10 Å)"}, "lowest_mixture_of_other_formulas": [{"formula": "Ti5TaRu6", "space_group": "Immm", "share_of_atoms": 0.9, "formation_energy_eV_per_atom": -0.778, "structure_is_from": "Alexandria"}, {"formula": "TaRu", "space_group": "P2/m", "share_of_atoms": 0.1, "formation_energy_eV_per_atom": -0.429, "structure_is_from": "our own calculations"}], "energy_above_that_mixture_meV_per_atom": 8}, "notes_on_the_results": {"notes": ["Another structure of this formula, one built by analogy with a form of Sc₃TaRu₄, in space group I4/mmm, lies 7 meV per atom below the crystal. That structure has a formation energy of −0.742 eV per atom and 14.7 Å³ per atom, and is listed with 8 atoms in its primitive cell. On its own mesh of k-points, that structure's gap is zero in r²SCAN.", "The relaxed crystal is itself among the listed phases, one from Alexandria.", "No lower state came from starting with parallel spins."]}, "run_times": {"relaxation_and_ground_state": ["The learned potential PET-MAD, first guess at the structure, which DFT may not use (8 atoms): 6 s on 4 vCPUs (AMD EPYC).", "r²SCAN single point, 5 runs (8 atoms): from 8 s (80 k-points, spin-polarised) to 18 s (704 k-points) on 4 vCPUs (Intel Xeon), summing to 66 s.", "r²SCAN relaxation, 2 runs (8 atoms): 9 s (288 k-points, 6 steps) and 10 s (704 k-points, 4 steps) on 16 vCPUs (Intel Xeon).", "r²SCAN single point with band energies (8 atoms, 378 k-points, bands at 304 k-points): 7 s on 16 vCPUs (Intel Xeon).", "r²SCAN single point with density of states (8 atoms, 216 k-points, 1,728-point k-mesh for the density of states): 6 s on 16 vCPUs (Intel Xeon).", "r²SCAN+SOC single point with density of states (8 atoms, 216 k-points, 1,728-point k-mesh for the density of states): 48 s on 16 vCPUs (Intel Xeon).", "Together these used 26 vCPU-minutes."]}}